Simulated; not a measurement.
{"formula": "ZrNi4B4", "space_group": "P4_2/nmc", "property": "electric field gradients and quadrupole couplings", "method": {"name": "r²SCAN", "program": "our DFT code", "known_error": "In our tests on 74 crystals, 83 quadrupole couplings of various elements lay typically 10% from the measured ones, and within 25% four times in five, though small ones can be far off."}, "notes": ["The gradients are for atoms at rest. Vzz is the tensor's principal value of largest size. A coupling is the size of eQVzz/h, for the isotope's tabulated quadrupole moment Q (Stone, IAEA, INDC(NDS)-0833, 2021).", "The gradient at Ni is less sure than the known error says. In our repeats of gradients over 0.3 × 10²¹ V/m² that passed our other checks, our DFT code's and VASP's sizes differed by over a quarter at 17 of 48 sites of Ni and 12 of 44 of Ir, against 4% of all others."], "caution": "Some of these results are doubtful; see the notes after them.", "values": {"sites": {"Zr": {"Vzz_1e21_V_per_m2": -4.59, "asymmetry": 0.0, "isotope": "91Zr", "quadrupole_coupling_size_MHz": 19.5, "highest_NQR_line_MHz": 5.86}, "Ni": {"Vzz_1e21_V_per_m2": 2.12, "asymmetry": 0.19, "isotope": "61Ni", "quadrupole_coupling_size_MHz": 8.29, "highest_NQR_line_MHz": 4.17}, "B": {"Vzz_1e21_V_per_m2": -0.86, "asymmetry": 0.05, "Vzz_axis": "at 22° to its shortest bond (to B)", "isotope": "11B", "quadrupole_coupling_size_MHz": 0.84, "highest_NQR_line_MHz": 0.42}}}, "structure": {"origin_choice": 2, "cell": {"a": 4.954, "c": 6.883}, "sites": [["Zr", "2a", 0.75, 0.25, 0.75], ["Ni", "8g", 0.25, 0.497, 0.6158], ["B", "8g", 0.25, 0.0765, 0.9103]], "relaxed_in": "r²SCAN", "starting_structure": "a guess, made by putting other elements into a known structure and scaling its cell"}, "ground_state": {"method": "r²SCAN", "program": "our DFT code", "energy_above_hull_meV_per_atom": 91, "magnetic_order": "none"}, "notes_on_the_results": {"notes": ["Among the atoms of B, Vzz lies along 4 different directions.", "By Löwdin's projections, B's p orbital along the axis of Vzz holds 0.99 electrons, and the two across it 0.91 each on average. These counts move charge from anions to cations, so they compare only between sites with like neighbours, and to about 0.03 electron. In our tests an imbalance of under 0.2 electron followed the gradient poorly.", "At Zr and Ni, a coarser mesh of k-points may change the gradient by up to a quarter, or by 0.04 × 10²¹ V/m² where it is small."]}, "run_times": {"this_property": ["Our DFT code, r²SCAN single point with electric field gradients (18 atoms, 1,134 k-points): 31 s on 16 vCPUs (Intel Xeon).", "Our DFT code, r²SCAN single point with electric field gradients (18 atoms, 490 k-points): 22 s on 4 vCPUs (Intel Xeon).", "Our DFT code, r²SCAN single point (18 atoms, 490 k-points): 46 s on 4 vCPUs (Intel Xeon).", "Together these used 13 vCPU-minutes."]}}